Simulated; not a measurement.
{"film": "amorphous In–Ga–Zn oxide (In:Ga:Zn = 3:1:1)", "defect": "two H in an oxygen vacancy", "method": "Plane-wave PAW DFT in VASP 6.6.1, with the potentials In_d, Ga_d_GW, Zn, O and H, at 450 eV, in a periodic amorphous cell of about 72 metal atoms, made self-consistent at the one k-point (¼, ¼, ¼). Each run begins with a rough one in PBEsol, which in a charged cell gives a BRMIX warning, as it starts from neutral atoms. Every run is a single point at a structure that r²SCAN relaxed in our DFT code, in a cell that a learned potential had quenched. A defect's structure is a minimum from a search about one site. It needn't be the lowest there, nor its charge the stable one. The cell has one defect for about 100 O, and a uniform background cancels any charge. Its O are matched to the perfect film's by the least movement, which also names any vacant site, and a distance from the defect is from the nearest of that site and its H. r²SCAN and LAK are meta-GGAs, and HSE06 is a screened hybrid. A shift is a core electron's binding energy, as XPS sees it, less its element's mean in the perfect cell. An initial-state shift has no hole, and is that of the depth of r²SCAN's 1s level, for the metals too. A shift with the hole comes from the cost in total energy of taking an electron from one atom's O 1s, In 3d, Ga 2p or Zn 2p shell and out of the cell, while the valence electrons relax, without spin, and the atoms and the other core electrons are held. That cost less the 1s level's depth is set against its mean over eight O, or two atoms of that metal, drawn at random from the perfect cell, and the difference is added to the initial-state shift. A defect's cell is aligned with the perfect one on the levels of the half of the atoms that lie furthest from the defect. The atoms described are any hydroxyl's O, the nearest metal to any H on metal and, where electrons are trapped, the nearby metal or pair of metals whose spheres gain most s electrons in r²SCAN. Beside an H, those must also match the metals that hold the electrons in our DFT code. If that leaves no O or no metal, the most changed one is added, which is that within 4 Å whose 1s level the defect moves most, up or down. In, Ga and Zn count as bonded to O within 2.65, 2.35 and 2.5 Å, and to H within 2.45, 2.2 and 2.25, and H to O within 1.3.", "film's_making": "The film is modelled by 8 cubic, periodic and stoichiometric cells of 168 atoms, with no surface and no hydrogen of their own. A learned potential cooled each from a melt, at 10 K/ps from 1,900 to 700 K, at no pressure. r²SCAN relaxed the cells to zero pressure, though a cube keeps a shear stress of about 1 GPa, and aged them: it put a vacancy (neutral, and +2) or a proton at each O, or a hydride beside each metal atom, relaxed, undid that and relaxed again, and kept any form that was over 0.04 eV lower with no O–O or metal–metal bond. A wider search can still find lower ones. A sputtered or ALD film isn't made so, and its structure may differ.", "known_errors": "An initial-state shift can have the wrong sign beside a defect: in our first 450 or so defects, r²SCAN's hole added 0.4 to 1.0 eV at a hydroxyl, and took 0.3 to 1.0 eV from a metal with trapped electrons, 0.2 ± 0.1 from a hydride's metal and 0.1 ± 0.2 from an O beside a vacancy. Beside a charged defect that was alone, with no free carriers, the shifts would be roughly 0.2 eV higher for each positive charge and lower for each negative one, which can be 100% of them, and that isn't added. The few drawn atoms leave the zero of the shifts with a hole unsure by about 0.04 eV, or 8% of a shift of 0.5 eV. In five defects' cells, a cutoff of 600 eV or four k-points moved r²SCAN's shifts by at most 0.01 eV, or 2% of their mean size. Between gases, such shifts were within about 5% of those of PySCF with all electrons, though each metal had only two or three gases. No larger cell was tried, and no second code has repeated a film.", "lab_check": "Against hydroxyls' measured O 1s shifts in eight crystalline hydroxides and oxyhydroxides, r²SCAN's were 14% (0.16 eV) off on average, mostly too small, which passes our bar of 25%. LAK's and HSE06's were 12% off. In amorphous InGaZnO₄, ZnGa₂O₄ and ZnAl₂O₄, seven separations of O 1s from a metal's line, less the same in that metal's own oxide, were 92% (0.23 eV) off in r²SCAN, which misses that bar, though the sources themselves scatter by 0.1 to 0.3 eV. The shifts of metal–metal bonds in GaSe and InSe had the right sign and were 33% too small, but are too few for a test. No shift at a vacancy or a hydride was checked.", "series": "XPS shifts: pairs of H in oxygen vacancies in amorphous In–Ga–Zn oxide (In:Ga:Zn = 3:1:1)", "cell": {"name": "cell 8, site 148", "atoms_with_no_defect": "In42 Ga14 Zn14 O98", "side_Å": 12.97, "film's_density_g/cm³": 6.27}, "charge": "+2", "hydrogen_is": "one H on metal and a hydroxyl", "metals_about_the_vacant_site_in_the_perfect_film": "InGa2", "atoms_within_4_Å_of_the_defect_or_described_below,_by_their_numbers_in_this_cell,_xyz_in_Å": "the vacant site: 0.12 -0.18 -0.42; H 167: 0.00 0.00 0.00; H 168: 1.70 0.46 -0.15; O 90: 2.52 -0.07 -0.25; Ga 50: -1.13 1.04 0.37; O 116: 1.50 2.53 -0.21; Ga 55: -0.59 -0.09 -2.54; O 166: -1.81 -1.06 -1.53; O 150: -1.18 1.73 -1.55; In 36: 3.50 2.32 0.05; O 84: -1.04 0.55 2.34; In 30: 3.01 -0.29 -2.30; In 21: 1.95 -2.13 0.47; O 114: 1.12 0.84 -2.82; O 140: 1.98 -1.20 2.29; O 161: 0.41 -3.22 -0.42; O 141: 0.36 -1.82 -2.98; O 77: -3.02 0.57 0.57; O 133: -1.13 2.81 0.96; O 148: 4.12 1.62 -1.93; O 113: 3.99 1.45 2.01; In 0: 0.54 3.00 -2.01; In 14: 0.81 0.22 3.32; O 132: -1.38 -2.28 2.16; O 153: 3.00 -2.46 -1.43; In 39: -1.21 -2.98 -2.06; In 4: -2.77 -0.78 2.16; Zn 68: -1.10 -3.52 0.82; O 95: 0.96 2.35 3.15; In 34: 0.87 4.06 1.14; In 28: 3.85 -0.51 2.99; O 91: -1.76 0.65 -3.79; Zn 60: -1.09 2.49 2.91", "atoms": [{"line": "O 1s of atom 90", "is": "a hydroxyl's O", "neighbours_(and_how_many_O_each_metal_has)": "In at 2.12 Å (6 O), In at 2.25 Å (5 O), In at 2.61 Å (6 O); H at 0.978 Å", "from_the_defect_Å": 0.98, "in_the_perfect_film": "In at 2.10 Å (6 O), In at 2.12 Å (6 O), In at 2.14 Å (5 O)", "moved_from_there_Å": 0.59, "initial-state_shift_in_r²SCAN_eV": 0.67, "of_which_the_change_from_the_perfect_film_eV": 1.59, "shift_with_the_hole_eV": {"r²SCAN": 1.26, "LAK": 1.39, "HSE06": 1.28}}, {"line": "Ga 2p of atom 50", "is": "the nearest metal to an H on metal", "neighbours": "O at 1.87, 1.96, 2.03 and 2.04 Å; H at 1.58 Å; nearest metal Zn at 2.93 Å", "from_the_defect_Å": 1.58, "in_the_perfect_film": "O at 1.85, 1.90, 1.97, 2.00 and 2.01 Å; nearest metal Zn at 2.90 Å", "moved_from_there_Å": 0.1, "initial-state_shift_in_r²SCAN_eV": -0.15, "of_which_the_change_from_the_perfect_film_eV": 0.11, "shift_with_the_hole_eV": {"r²SCAN": -0.28, "LAK": -0.27, "HSE06": -0.33}}], "other_atoms_within_4_Å": {"columns": "the atom (and its neighbours), its distance from the defect in Å, its initial-state shift in r²SCAN, and the change in that from the perfect film, in eV", "rows": ["O 116 (In3) 2.08 -0.30 0.37", "Ga 55 (5 O, was 6 O) 2.24 0.10 0.42", "O 166 (InGaZn) 2.40 -0.47 0.50", "O 150 (InGa3) 2.57 0.05 0.19", "In 36 (6 O) 2.60 0.22 0.43", "O 84 (In2GaZn) 2.62 -0.54 -0.16", "In 30 (6 O) 2.63 0.35 0.39", "In 21 (5 O) 2.67 0.20 0.46", "O 114 (In2Ga2) 2.77 0.63 0.29", "O 140 (In3) 2.96 -0.03 0.17", "O 161 (In3Zn) 3.05 0.13 0.26", "O 141 (In2Ga, was In3Ga) 3.05 -0.05 0.21", "O 77 (InGa2) 3.13 0.34 0.09", "O 133 (In2GaZn) 3.18 -0.27 0.06", "O 148 (In4) 3.22 0.42 0.30", "O 113 (In2GaZn) 3.30 0.26 0.21", "In 0 (6 O) 3.36 0.14 0.18", "In 14 (5 O) 3.42 -0.20 0.11", "O 132 (In2Zn) 3.43 -0.21 0.03", "O 153 (In4) 3.44 0.30 0.31", "In 39 (6 O) 3.50 -0.33 0.12", "In 4 (5 O) 3.60 -0.45 -0.07", "Zn 68 (4 O) 3.77 -0.20 0.05", "O 95 (In2Zn3, was InZn3) 3.87 -0.30 0.01", "In 34 (7 O, was 6 O) 3.92 -0.01 0.21", "In 28 (5 O) 3.92 0.02 0.12", "O 91 (InGa2) 3.95 -0.38 0.17", "Zn 60 (5 O) 3.99 -0.39 -0.14"]}, "initial-state_shifts_in_r²SCAN_of_the_cell's_96_O_other_than_a_hydroxyl's": {"mean_change_from_the_perfect_film_of_the_16_within_4_Å_eV": 0.19, "greatest_eV": {"here": 1.0, "at_the_same_sites_in_the_perfect_film": 0.95}, "number_over_+0.8_eV": {"here": 2, "at_the_same_sites_in_the_perfect_film": 2}}, "rough_addition_to_the_shifts_beside_the_defect_if_it_were_alone,_with_no_background_or_free_carriers,_as_a_point_charge_in_the_film's_calculated_static_permittivity_eV": 0.37, "mean_seconds_for_one_hole_on_16_vCPUs,_with_the_last_two_starting_from_r²SCAN's_orbitals": {"the start in PBEsol": 226, "r²SCAN": 372, "LAK": 458, "HSE06": 2646}, "run_times": ["r²SCAN ground state, with core levels and field gradients, in VASP, 2 runs (168 to 169 atoms): 441 to 690 s each on 16 vCPUs (AMD EPYC, Intel Xeon).", "single points with a core hole in r²SCAN, then LAK, then HSE06, in VASP, 2 runs (169 atoms): 2,561 to 4,841 s each on 16 vCPUs (AMD EPYC, Intel Xeon).", "LAK ground state, with core levels and field gradients, in VASP (169 atoms): 616 s on 16 vCPUs (Intel Xeon).", "HSE06 ground state, with core levels and field gradients, in VASP (169 atoms): 3,033 s on 16 vCPUs (AMD EPYC)."]}